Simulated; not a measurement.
{"formula": "K2SrV4O12", "space_group": "P4/nbm", "property": "Bader charges", "method": {"name": "r²SCAN, with Bader's analysis of the density", "program": "our DFT code", "known_error": "In our tests on over 100 crystals, our DFT code's and VASP's mean charges of an element differed by 0.01 e in the median, and by about 0.3 e at most, in perchlorates, where our DFT code's match a calculation with all the electrons."}, "notes": ["Sites are numbered by element in the order of the structure's list, and are given only where an element's atoms differ by 0.05 e or more.", "A Bader charge is not an oxidation state: in a salt it's usually smaller, and in an alloy it also counts how the atoms share the space.", "Our own script averages the atoms' charges, and gives any maximum of the density on a bond between two like atoms of a non-metal or metalloid to those atoms.", "The remaining notes are on the crystal's structure and ground state.", "In a chromate or an alkali metal's vanadate, the gap in r²SCAN can be too wide, as four were by 15 to 23% in our tests."], "values": {"mean_charges_e": {"K": 0.89, "Sr": 1.71, "V": 2.26, "O": -1.04}, "charges_of_unlike_sites_e": {"O1": -1.13, "O2": -1.0}, "mean_basin_volumes_Å3": {"K": 19.7, "Sr": 16.8, "V": 7.8, "O": 17.9}}, "structure": {"origin_choice": 2, "cell": {"a": 10.898, "c": 5.343}, "sites": [["K", "4e", 0, 0, 0], ["Sr", "2a", 0.25, 0.25, 0], ["V", "8l", 0.5301, 0.25, 0.5], ["O", "8m", 0.1259, 0.8741, 0.3958], ["O", "16n", 0.0552, 0.2046, 0.2641]], "relaxed_in": "r²SCAN", "starting_structure": "a measured one from the Crystallography Open Database"}, "ground_state": {"method": "r²SCAN", "program": "our DFT code", "energy_above_hull_meV_per_atom": 0, "magnetic_order": "none"}, "notes_on_the_results": {"notes": ["The basins leave out 5% of the cell, where the density is under 0.001 electrons per bohr³."]}, "run_times": {"this_property": ["Our DFT code, r²SCAN single point with Bader charges (38 atoms, 72 k-points): 15 s on 16 vCPUs (AMD EPYC)."]}}